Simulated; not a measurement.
{"formula": "PtGeTe", "space_group": "P2_13", "property": "phonon spectrum", "method": {"name": "harmonic phonons by finite displacements in r²SCAN", "program": "The DFT code for the forces and phonopy 4.13 for the interpolation, with our own scripts for the force constants and sums", "known_error": "In our tests of r²SCAN on insulators without moments, the highest optical frequency at Γ, without any longitudinal shift, was typically 1.3% from the measured one (91 crystals) and the entropy at 298 K 1.2% (62), with nine in ten within about 6 and 4%, but one soft polar mode was 30% too low."}, "notes": ["The force constants are from frozen waves at 4 distinct wavevectors, on a superlattice that is at least 12 Å across.", "The LO–TO splitting is from Born charges and ε∞ found by perturbation theory with r²SCAN.", "The optical frequencies at Γ are without the shift of the longitudinal modes.", "The sums over the modes are given whether or not the crystal survives to each temperature, and leave out anharmonicity and thermal expansion.", "An instability between the calculated wavevectors could be missed, as could a weak one to a uniform strain.", "The Debye temperature is that of a Debye spectrum with the same mean frequency, and can lie far from the usual one, which rests on the sound waves.", "The dispersion's lines are in the reciprocal axes of the conventional cell, and run from Γ up to the wave that doubles the primitive cell. A point with * is interpolated, which is least sure for the lowest branches, and can make a real mode imaginary. At ζ = 0 the longitudinal modes have their shift for that direction.", "The values leave out spin–orbit coupling."], "caution": "The crystal's structure or ground state is in some doubt; see the notes after the results.", "structure": {"cell": {"a": 6.296}, "sites": [["Pt", "4a", 0.0145, 0.0145, 0.0145], ["Ge", "4a", 0.6214, 0.6214, 0.6214], ["Te", "4a", 0.3768, 0.3768, 0.3768]], "relaxed_in": "r²SCAN", "starting_structure": "a calculated one from the Materials Project"}, "values": {"has_imaginary_modes": false, "highest_frequency_cm-1": 229, "optical_frequencies_at_gamma_cm-1": [90, 90, 90, 90, 98, 98, 129, 129, 129, 140, 141, 141, 141, 150, 150, 159, 159, 159, 178, 178, 178, 199, 203, 203, 208, 208, 208, 211, 211, 211, 219, 219, 219], "highest_longitudinal_frequency_at_gamma_cm-1": 226, "frequencies_at_zone_boundary_cm-1": {"X": [60, 60, 62, 62, 104, 104, 107, 107, 111, 111, 114, 114, 125, 125, 133, 133, 158, 158, 167, 167, 173, 173, 177, 177, 201, 201, 204, 204, 209, 209, 213, 213, 219, 219, 224, 224], "M": [83, 83, 84, 84, 92, 92, 94, 94, 112, 112, 120, 120, 124, 124, 126, 126, 161, 161, 161, 161, 175, 175, 177, 177, 203, 203, 203, 203, 209, 209, 218, 218, 220, 220, 226, 226], "R": [91, 91, 91, 91, 95, 95, 95, 95, 104, 104, 104, 104, 138, 138, 138, 138, 151, 151, 151, 151, 178, 178, 178, 178, 206, 206, 206, 206, 212, 212, 212, 212, 228, 228, 228, 228]}, "dispersion_cm-1": {"(ζ, 0, 0)": {"ζ = 0": [0, 0, 0, 90, 90, 90, 91, 98, 98, 129, 129, 129, 140, 141, 141, 145, 150, 150, 159, 159, 160, 177, 177, 178, 199, 203, 203, 207, 207, 208, 211, 211, 219, 219, 219, 226], "ζ = 1/4*": [31, 34, 61, 82, 84, 95, 99, 100, 102, 122, 123, 125, 132, 134, 137, 139, 154, 159, 162, 164, 165, 175, 178, 178, 202, 203, 204, 204, 207, 209, 213, 214, 215, 220, 222, 225], "ζ = 1/2": [60, 60, 62, 62, 104, 104, 107, 107, 111, 111, 114, 114, 125, 125, 133, 133, 158, 158, 167, 167, 173, 173, 177, 177, 201, 201, 204, 204, 209, 209, 213, 213, 219, 219, 224, 224]}, "(ζ, ζ, 0)": {"ζ = 0": [0, 0, 0, 90, 90, 90, 91, 98, 98, 129, 129, 129, 140, 141, 141, 145, 150, 150, 159, 159, 160, 177, 177, 178, 199, 203, 203, 207, 207, 208, 211, 211, 219, 219, 219, 226], "ζ = 1/4*": [46, 52, 78, 85, 88, 92, 96, 98, 109, 116, 118, 124, 126, 130, 133, 137, 156, 160, 163, 166, 169, 173, 178, 178, 201, 201, 204, 205, 209, 210, 213, 215, 216, 220, 223, 226], "ζ = 1/2": [83, 83, 84, 84, 92, 92, 94, 94, 112, 112, 120, 120, 124, 124, 126, 126, 161, 161, 161, 161, 175, 175, 177, 177, 203, 203, 203, 203, 209, 209, 218, 218, 220, 220, 226, 226]}, "(ζ, ζ, ζ)": {"ζ = 0": [0, 0, 0, 90, 90, 90, 91, 98, 98, 129, 129, 129, 140, 141, 141, 145, 150, 150, 159, 159, 160, 177, 177, 178, 199, 203, 203, 207, 207, 208, 211, 211, 219, 219, 219, 226], "ζ = 1/4*": [58, 60, 85, 90, 92, 92, 100, 100, 101, 114, 116, 119, 126, 128, 130, 138, 155, 158, 165, 166, 172, 172, 178, 179, 201, 202, 204, 207, 208, 212, 214, 216, 219, 220, 224, 226], "ζ = 1/2": [91, 91, 91, 91, 95, 95, 95, 95, 104, 104, 104, 104, 138, 138, 138, 138, 151, 151, 151, 151, 178, 178, 178, 178, 206, 206, 206, 206, 212, 212, 212, 212, 228, 228, 228, 228]}}, "density_of_states": {"bin_width_cm-1": 20, "percent_of_modes": [0, 1, 2, 5, 12, 12, 13, 6, 16, 0, 25, 8]}, "mean_frequency_cm-1": 154, "mean_frequency_by_element_cm-1": {"Pt": 127, "Ge": 187, "Te": 148}, "debye_temperature_of_the_mean_frequency_K": 295, "widest_gap_cm-1": 19, "branch_groups": [{"branches": 24, "range_cm-1": [0, 180], "kinetic_energy_percent": {"Pt": 43, "Te": 43, "Ge": 13}}, {"branches": 12, "range_cm-1": [199, 229], "kinetic_energy_percent": {"Ge": 73, "Te": 14, "Pt": 13}}], "zero_point_energy_meV_per_atom": 28.6, "vibrational_free_energy_meV_per_atom": {"50 K": 28, "100 K": 24, "200 K": 5, "298 K": -26, "600 K": -164, "1000 K": -406}, "vibrational_entropy_J_per_K_mol_atoms": {"50 K": 3.2, "100 K": 11.6, "200 K": 25.4, "298 K": 34.7, "600 K": 51.6, "1000 K": 64.3}, "isochoric_heat_capacity_J_per_K_mol_atoms": {"50 K": 7.4, "100 K": 16.7, "200 K": 22.3, "298 K": 23.7, "600 K": 24.6, "1000 K": 24.8}, "isochoric_specific_heat_at_298_K_J_per_g_K": 0.18, "mean_on_site_force_constant_N_per_m": {"Pt": 209, "Ge": 159, "Te": 178}, "rms_displacement_along_one_axis_at_298_K_Å": {"Pt": 0.061, "Ge": 0.069, "Te": 0.065}, "rms_displacement_along_one_axis_at_0_K_Å": {"Pt": 0.028, "Ge": 0.038, "Te": 0.032}}, "ground_state": {"method": "r²SCAN", "program": "dft", "energy_above_hull_meV_per_atom": 29, "magnetic_order": "none"}, "notes_on_the_results": {"notes": ["The zone's boundary is listed only where a wave doubles the cell. The softest mode there has 49% of its kinetic energy on Pt, 32% on Te and 19% on Ge, and moves the atoms mostly across the wavevector.", "The remaining notes are on the crystal's structure and ground state.", "The crystal lies 29 meV per atom above another structure of this formula, one built by analogy with a form of PtSiTe, in space group Pbca.", "Without spin–orbit coupling, a narrow gap in r²SCAN of a compound of Sb, Te, Hg or Tl can be too wide as well as too narrow."]}, "run_times": {"this_property": ["r²SCAN single point (12 atoms, 256 k-points): 17 s on 4 vCPUs (AMD EPYC).", "r²SCAN single point, 27 runs: from 15 s (12 atoms, 256 k-points) to 1.7 min (24 atoms, 128 k-points) on 16 vCPUs, summing to 24 min.", "r²SCAN DFPT permittivity and Born charges with their ground state (12 atoms, 250 k-points, further k-points of its own for the field's response): 1.7 min on 4 vCPUs (AMD EPYC 9R45).", "phonopy, phonon spectrum and thermal properties from given force constants (12 atoms): 2 s on 4 vCPUs (AMD EPYC).", "phonopy, phonon density of states from given force constants (12 atoms): 2 s on 4 vCPUs (AMD EPYC).", "phonopy, phonon dispersion from given force constants (12 atoms): 1 s on 4 vCPUs (AMD EPYC).", "Together these used 6.6 vCPU-hours."]}}